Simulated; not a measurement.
{"film": "amorphous In–Zn oxide (In:Zn = 2:1)", "defect": "an oxygen vacancy", "method": "Plane-wave PAW DFT in VASP 6.6.1, with the potentials In_d, Ga_d_GW, Zn, O and H, at 450 eV, in a periodic amorphous cell of about 72 metal atoms, made self-consistent at the one k-point (¼, ¼, ¼). Each run begins with a rough one in PBEsol, which in a charged cell gives a BRMIX warning, as it starts from neutral atoms. Every run is a single point at a structure that r²SCAN relaxed in our DFT code, in a cell that a learned potential had quenched. A defect's structure is a minimum from a search about one site. It needn't be the lowest there, nor its charge the stable one. The cell has one defect for about 100 O, and a uniform background cancels any charge. Its O are matched to the perfect film's by the least movement, which also names any vacant site, and a distance from the defect is from the nearest of that site and its H. The O K edge is the absorption of X-rays by one O's 1s electron, in the dipole approximation, as the mean of three polarisations. The cell is made self-consistent, without spin, with a whole 1s electron or half of one taken from that O and from the cell, in the meta-GGA r²SCAN or LAK. With that density held, the empty levels are found at four special k-points. A line's energy is its level, plus the cost in total energy of the whole hole in the same functional, plus one constant for each method, which puts crystalline ZnO's highest peak at 537.6 eV, the median of seven published spectra, which span 1.1 eV. Lines are Gaussians, 1 eV wide at half height, and there are no vibrations or excitations of a second electron. Everything is for 528 to 548 eV. The edge is where the cross-section first reaches 0.25 Mb, the mean energy is weighted by it, and a peak is a maximum that stands out by 3% of the highest. An initial-state shift is the depth of r²SCAN's 1s level with no hole, less the mean in the perfect cell. For that, the levels of the half of the atoms that lie furthest from the defect are aligned with the perfect cell's. The O is the hydroxyl's, or at a vacancy the one within 4 Å whose level the vacancy changes most, up or down. It's compared with the O at the same site of the perfect film. A film's spectrum would be the mean over all its O. The initial-state shifts aren't corrected for the charged defect's periodic images or background. In, Ga and Zn count as bonded to O within 2.65, 2.35 and 2.5 Å, and to H within 2.45, 2.2 and 2.25, and H to O within 1.3.", "film's_making": "The film is modelled by 8 cubic, periodic and stoichiometric cells of 168 atoms, with no surface and no hydrogen of their own. A learned potential cooled each from a melt, at 30 K/ps from 1,900 to 700 K, at no pressure. Most compositions were cooled more slowly, but those like this one then tend to crystallise. r²SCAN relaxed the cells to zero pressure, though a cube keeps a shear stress of about 1 GPa, and aged them: it put a vacancy (neutral, and +2) or a proton at each O, or a hydride beside each metal atom, relaxed, undid that and relaxed again, and kept any form that was over 0.04 eV lower with no O–O or metal–metal bond. A wider search can still find lower ones. A sputtered or ALD film isn't made so, and its structure may differ.", "known_errors": "At three sites in r²SCAN with a whole hole, a 3×3×3 mesh in place of the four k-points changed the cross-section by 1% on average, and moved the edge and peaks by at most 0.1 eV, though a faint peak can come or go. No larger cell was tried, and no second code has repeated a spectrum.", "lab_check": "Six measured peaks of crystalline β-Ga₂O₃, In₂O₃ and Mg(OH)₂ were compared with our nearest ones. On the scale that we had fixed beforehand, from the highest peaks of ZnO and MgO, r²SCAN's with a whole hole were 1.0 eV off on average, or 30% of the peaks' spacing, which misses our bar of 15%. That matched different peaks of MgO, so after seeing the spectra we set the scale here on ZnO alone. On it the miss is 0.5 eV (15%) with a whole hole in either functional, which is no fresh test. Half a hole does as well on the oxides, but gives no separate first peak in the hydroxide. The heights weren't checked, and we found no measured spectrum of a film like these or of a defect.", "series": "O K edges: oxygen vacancies in amorphous In–Zn oxide (In:Zn = 2:1)", "cell": {"name": "cell 1, site 102", "atoms_with_no_defect": "In48 Zn24 O96", "side_Å": 13.05, "film's_density_g/cm³": 6.48}, "charge": "+2", "metals_about_the_vacant_site_in_the_perfect_film": "In3", "atoms_within_4_Å_of_the_defect_or_described_below,_by_their_numbers_in_this_cell,_xyz_in_Å": "the vacant site: 0.00 0.00 0.00; In 22: 0.01 0.44 -2.09; O 123: 1.31 -0.65 2.14; In 35: -0.30 0.62 2.54; O 108: -1.82 -0.58 -1.89; O 136: 1.50 1.82 -1.38; O 155: -0.80 2.33 1.26; O 113: 2.92 -0.77 -0.86; O 121: -2.04 -2.44 0.79; O 103: -2.27 -0.12 2.48; In 6: 1.32 3.09 0.49; In 28: -3.25 -1.26 -0.33; In 12: 2.96 -1.51 1.14; O 127: -3.48 0.82 -0.13; O 104: -1.18 2.07 -2.68; Zn 58: -2.53 2.62 0.35; O 73: 2.60 1.99 1.72; O 117: 1.06 -0.50 -3.52; Zn 61: 3.34 1.09 -1.28; Zn 52: -1.87 -2.14 2.70", "about_this_form": ["A wider search in r²SCAN has since found a lower form at this site and charge."], "O": "atom 155", "is": "the most changed O within 4 Å", "neighbours_(and_how_many_O_each_metal_has)": "Zn at 1.97 Å (4 O), In at 2.20 Å (5 O), In at 2.27 Å (7 O), In at 2.37 Å (6 O)", "from_the_defect_Å": 2.76, "in_the_perfect_film": "Zn at 1.94 Å (4 O), In at 2.15 Å (6 O), In at 2.19 Å (6 O), In at 2.42 Å (6 O)", "moved_from_there_Å": 0.33, "initial-state_shift_in_r²SCAN_eV": 0.31, "of_which_the_change_from_the_perfect_film_eV": 0.52, "absorption_in_the_perfect_film": {"cross-section_in_Mb_at_every_0.5_eV_from_528_eV": {"r²SCAN, whole hole": "0.00 0.00 0.00 0.00 0.01 0.04 0.09 0.19 0.35 0.58 0.92 1.14 1.03 0.85 0.71 0.68 0.76 0.80 0.86 0.86 0.75 0.63 0.57 0.57 0.50 0.42 0.35 0.32 0.31 0.28 0.28 0.27 0.27 0.26 0.27 0.31 0.34 0.35 0.32 0.31 0.33", "r²SCAN, half a hole": "0.00 0.00 0.00 0.02 0.04 0.08 0.14 0.23 0.35 0.57 0.93 1.09 0.97 0.90 0.87 0.87 0.87 0.97 1.09 1.07 0.96 0.84 0.80 0.75 0.67 0.55 0.47 0.43 0.39 0.35 0.33 0.32 0.29 0.30 0.33 0.36 0.37 0.35 0.33 0.33 0.38", "LAK, whole hole": "0.00 0.00 0.00 0.00 0.01 0.04 0.09 0.19 0.34 0.56 0.91 1.16 1.05 0.84 0.68 0.66 0.73 0.76 0.82 0.81 0.71 0.61 0.55 0.55 0.50 0.42 0.34 0.31 0.30 0.28 0.28 0.27 0.27 0.25 0.27 0.31 0.33 0.34 0.32 0.31 0.33"}, "peaks_in_eV_(and_Mb)": {"r²SCAN, whole hole": "533.5 (1.14), 537.2 (0.88), 546.4 (0.35)", "r²SCAN, half a hole": "533.4 (1.09), 537.1 (1.10), 546.0 (0.37)", "LAK, whole hole": "533.5 (1.16), 537.2 (0.84), 546.4 (0.34)"}, "edge_eV": {"r²SCAN, whole hole": 531.71, "r²SCAN, half a hole": 531.59, "LAK, whole hole": 531.71}, "mean_energy_eV": {"r²SCAN, whole hole": 538.0, "r²SCAN, half a hole": 538.12, "LAK, whole hole": 537.99}}, "absorption_with_the_defect": {"cross-section_in_Mb_at_every_0.5_eV_from_528_eV": {"r²SCAN, whole hole": "0.00 0.00 0.00 0.00 0.01 0.04 0.13 0.30 0.54 0.85 1.17 1.26 1.01 0.78 0.65 0.62 0.62 0.63 0.66 0.68 0.65 0.56 0.48 0.45 0.42 0.38 0.35 0.32 0.30 0.29 0.31 0.34 0.34 0.33 0.33 0.34 0.37 0.37 0.35 0.34 0.37", "r²SCAN, half a hole": "0.00 0.00 0.00 0.01 0.04 0.11 0.21 0.34 0.52 0.80 1.23 1.32 1.08 0.94 0.89 0.84 0.78 0.78 0.86 0.90 0.85 0.72 0.63 0.57 0.52 0.48 0.43 0.39 0.36 0.36 0.37 0.38 0.38 0.37 0.37 0.40 0.40 0.38 0.36 0.37 0.41", "LAK, whole hole": "0.00 0.00 0.00 0.00 0.01 0.06 0.16 0.32 0.56 0.85 1.18 1.28 1.00 0.74 0.62 0.59 0.58 0.60 0.64 0.64 0.61 0.54 0.45 0.43 0.42 0.38 0.35 0.31 0.29 0.28 0.30 0.33 0.33 0.32 0.32 0.34 0.37 0.37 0.34 0.34 0.37"}, "peaks_in_eV_(and_Mb)": {"r²SCAN, whole hole": "533.3 (1.28), 537.4 (0.68)", "r²SCAN, half a hole": "533.3 (1.35), 537.5 (0.90), 545.8 (0.41)", "LAK, whole hole": "533.3 (1.30), 537.2 (0.65)"}, "edge_eV": {"r²SCAN, whole hole": 531.38, "r²SCAN, half a hole": 531.16, "LAK, whole hole": 531.3}, "mean_energy_eV": {"r²SCAN, whole hole": 537.93, "r²SCAN, half a hole": 537.93, "LAK, whole hole": 537.89}}, "change_from_the_perfect_film_eV": {"edge": {"r²SCAN, whole hole": -0.33, "r²SCAN, half a hole": -0.43, "LAK, whole hole": -0.41}, "mean energy": {"r²SCAN, whole hole": -0.07, "r²SCAN, half a hole": -0.19, "LAK, whole hole": -0.11}}, "run_times": ["r²SCAN ground state, with core levels and field gradients, in VASP, 2 runs (167 to 168 atoms): 369 to 677 s each on 16 vCPUs (AMD EPYC).", "r²SCAN single point with a core hole, and its absorption at that density, in VASP, 2 runs (167 to 168 atoms): 1,855 to 2,125 s each on 16 vCPUs (AMD EPYC).", "r²SCAN single point with half a core hole, and its absorption at that density, in VASP, 2 runs (167 to 168 atoms): 1,905 to 1,970 s each on 16 vCPUs (AMD EPYC).", "LAK single point with a core hole, and its absorption at that density, in VASP, 2 runs (167 to 168 atoms): 1,813 to 2,879 s each on 16 vCPUs (AMD EPYC, Intel Xeon).", "LAK ground state, with core levels and field gradients, in VASP, 2 runs (167 to 168 atoms): 852 to 855 s each on 16 vCPUs (Intel Xeon)."]}